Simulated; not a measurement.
{"formula": "RbK2BAs2", "space_group": "C2/c", "property": "effective masses", "method": {"name": "r²SCAN+rVV10 without spin–orbit coupling or phonons, as the bare bands' conductivity masses, averaged over each edge's carriers at 300 K", "program": "The DFT code and BoltzTraP2 26.3.1", "known_error": "In our tests against HSE06 with spin–orbit coupling, r²SCAN's mean masses were 8% off for the electrons of 12 semiconductors and 13% off for the holes of nine, which were mostly too light."}, "notes": ["A carrier's mass is the harmonic mean over directions.", "The distance to the next band is the least at one k-point, among the states within 0.1 eV of the edge.", "Coordinates of k are in the reciprocal axes of the conventional cell.", "The remaining notes are on the crystal's structure and ground state.", "The gap in r²SCAN+rVV10 is typically 20 to 30% too narrow, by our tests."], "values": {"electron_mass_mₑ": 0.57, "electron_masses_by_direction_mₑ": {"at 4° from the normal to the ab plane": 0.53, "along b": 0.58, "at 4° from a": 0.6}, "electron_density_of_states_mass_mₑ": 0.55, "effective_density_of_conduction_states_at_300_K_per_cm3": 1e+19, "conduction_bottom_at": "Γ", "distance_to_the_next_conduction_band_eV": 0.62, "hole_mass_mₑ": 1.2, "hole_masses_by_direction_mₑ": {"at 12° from [10−1]": 0.7, "along b": 1.3, "at 15° from [101]": 2.6}, "hole_density_of_states_mass_mₑ": 1.2, "effective_density_of_valence_states_at_300_K_per_cm3": 3.4e+19, "valence_top_at": "zone-boundary point k = (1, 0, 0)", "distance_to_the_next_valence_band_eV": 0.06}, "structure": {"cell": {"a": 9.75, "b": 8.974, "c": 9.298, "beta": 111.42}, "sites": [["Rb", "4e", 0, 0.1502, 0.25], ["K", "8f", 0.2037, 0.4481, 0.9827], ["B", "4e", 0, 0.7779, 0.25], ["As", "8f", 0.1329, 0.226, 0.6479]], "relaxed_in": "r²SCAN+rVV10", "starting_structure": "a calculated one, made by putting other elements into a structure from the Materials Project or the Crystallography Open Database and relaxing it with the learned potential PET-OMat"}, "ground_state": {"method": "r²SCAN+rVV10", "program": "dft", "energy_above_hull_meV_per_atom": 0, "magnetic_order": "none"}, "run_times": {"this_property": ["r²SCAN+rVV10 single point with band energies, 5 runs (12 atoms, 30 k-points): from 7 s (bands at 44 k-points) to 39 s (bands at 294 k-points) on 16 vCPUs, summing to 87 s.", "BoltzTraP2, band interpolation and Boltzmann transport (12 atoms, 6 bands, 558 irreducible k-points): 6 s on 4 vCPUs (AMD EPYC).", "Together these used 24 vCPU-minutes."]}}